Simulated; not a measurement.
{"formula": "TlNiIO6", "space_group": "P312", "property": "Bader charges", "method": {"name": "r²SCAN, with Bader's analysis of the density", "program": "our DFT code", "known_error": "In our tests on over 100 crystals, our DFT code's and VASP's mean charges of an element differed by 0.01 e in the median, and by about 0.3 e at most, in perchlorates, where our DFT code's match a calculation with all the electrons."}, "notes": ["A Bader charge is not an oxidation state: in a salt it's usually smaller, and in an alloy it also counts how the atoms share the space.", "Our own script averages the atoms' charges, and gives any maximum of the density on a bond between two like atoms of a non-metal or metalloid to those atoms.", "Electrons between the atoms, as in an electride, count as an atom's unless the density has a maximum there.", "The values leave out spin–orbit coupling.", "The remaining notes are on the crystal's structure and ground state.", "Without a U, r²SCAN can turn an insulating oxide or halide with moments into a metal.", "r²SCAN can give a metal moments that are too large, or that the real one lacks, and can choose the wrong order."], "caution": "The crystal's structure or ground state is in some doubt; see the notes after the results.", "values": {"mean_charges_e": {"Tl": 1.76, "Ni": 1.36, "I": 3.57, "O": -1.11}, "mean_basin_volumes_Å3": {"Tl": 15.9, "Ni": 8.4, "I": 8.7, "O": 12.7}}, "structure": {"cell": {"a": 5.148, "c": 4.744}, "sites": [["Tl", "1a", 0, 0, 0], ["Ni", "1d", "1/3", "2/3", 0.5], ["I", "1f", "2/3", "1/3", 0.5], ["O", "6l", 0.3731, 0.0176, 0.7233]], "relaxed_in": "r²SCAN", "starting_structure": "a calculated one from the Alexandria database"}, "ground_state": {"method": "r²SCAN", "program": "our DFT code", "energy_above_hull_meV_per_atom": 0, "magnetic_order": "antiferromagnetic", "kind_of_order_is_decided_in_this_method": false}, "repeats": [{"of": "Bader's analysis", "report": ["The program critic2 divided VASP's r²SCAN density of our DFT code's structure among the atoms by Bader's method.", "Bader charges, in e, as each element's mean: Tl +1.75, Ni +1.36, I +3.43 and O −1.09."]}], "notes_on_the_results": {"notes": ["The remaining notes are on the crystal's structure and ground state.", "The magnetic order is undecided, since the lowest states are too close to rank with confidence."]}, "run_times": {"this_property": ["Our DFT code, r²SCAN single point with Bader charges (18 atoms, 550 k-points, spin-polarised): 43 s on 16 vCPUs (AMD EPYC)."]}}